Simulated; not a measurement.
{"formula": "AuOF", "space_group": "R-3", "property": "doping limits", "method": {"name": "r²SCAN supercells of the charged native defects, at one k-point, corrected for their size, and set against HSE06's band edges", "program": "VASP 6.6.1, with our DFT code for the band edges and the permittivity, and pydefect 0.10.1 for the correction", "known_error": "Where two crystals' limits differed by 0.75 eV or more, the one with the lower value had reached the higher measured carrier density in 26 of 26 p-type pairs, mostly against three oxides, and 36 of 47 n-type ones, and in wide gaps the limits can be too hopeful by 0.7 eV or more."}, "notes": ["The limits are from vacancies of Au, O and F; interstitial Au, O and F; the antisites F on O, F on Au, O on Au, Au on F, Au on O and O on F. Net charges are in brackets, with any spin. With its electrons paired, each is taken at its usual charges, or, if it has none, at growing charges of both signs, up to one that is too great for it, and beyond 4 only as far as its ions' full charges lead. Unpaired electrons are tried where one of those states has a level for them. A listed state needn't be the defect's stable one anywhere in the gap, and at a high charge may include carriers that the host traps beside it. The supercell has 72 atoms, and its images lie 11.3 Å apart. There, at one mean-value k-point, away from Γ, VASP relaxed 73 defect structures with PBEsol, and then, with r²SCAN, each defect's best at each charge that it held. A relaxation stops, often at its first step in the second functional, once it is predicted to gain under 4 meV more in the first or 8 meV in the second, and that gain is counted. One that runs out of steps may have up to 50 meV left. The size correction (after Kumagai and Oba) uses a static permittivity of 4.9 to 5.1 by axis.", "A limit is the Fermi level at which the first of these native defects costs nothing, and says nothing of whether a dopant dissolves or is shallow. The growth may be as rich in F as the element is at 0 K, and isn't limited by the hot gas.", "The remaining notes are on the crystal's structure and ground state.", "In our tests on compounds of Rh, Ir, Pd, Pt or Au with oxygen or a halogen, the gap in r²SCAN was typically 30 to 50% narrower than HSE06's, which may itself be too wide."], "values": {"host_band_gap_eV": 3.23, "p_type_limit_above_valence_band_eV": null, "n_type_limit_below_conduction_band_eV": null, "growth_for_these_limits": "the one that needs the least gas"}, "structure": {"cell": {"a": 13.35, "c": 6.239}, "sites": [["Au", "18f", 0.0537, 0.4658, 0.1795], ["O", "18f", 0.0054, 0.5837, 0.1201], ["F", "18f", 0.0725, 0.2136, 0.7899]], "relaxed_in": "r²SCAN", "starting_structure": "a guess, made by putting other elements into another crystal's structure, and relaxing or resizing it with learned potentials"}, "ground_state": {"method": "r²SCAN", "program": "our DFT code", "energy_above_hull_meV_per_atom": 0, "magnetic_order": "none"}, "notes_on_the_results": {"notes": ["Aligned by the mean electrostatic potential, HSE06's valence-band top lies 0.87 eV below r²SCAN's, and its conduction-band bottom 0.53 eV above r²SCAN's, whose gap is 1.83 eV with the supercell's settings. These values leave out spin–orbit coupling, which narrows the ground state's gap by 0.03 eV. In compounds of Au, HSE06's gap may err either way, and the limits with it, which we haven't checked. The chemical potentials are bounded by the crystal's competing phases, calculated in our DFT code with r²SCAN at 0 K, and by O₂ at 1000 K and 1 bar, with free energies from CODATA and the NIST-JANAF tables. Any lower form of its own formula is ignored.", "p-type limit: not settled, since a calculation gave no energy for interstitial Au (3+), which might pin first. The structures that did settle put it at 0.80 eV or more, counted from the valence-band top into the gap. With the Fermi level at that value, interstitial Au (+) costs nothing. This is with chemical potentials, counted from the elements at 0 K, of 0.00 eV for Au, −0.38 eV for O and −1.56 eV for F, in equilibrium with elemental Au and solid Au₃F₈ from the Materials Project. By these energies the crystal can't form from O₂ at 1000 K and 1 bar (−1.10 eV for O), so the growth that needs the least of that gas is taken, whether or not it is the best. For p-type doping it is usually the worst.", "In that growth, with the Fermi level at the valence-band top, the formation energies, in the order in which the donors would pin it, are −0.80 eV for interstitial Au (+), −0.39 eV for the F vacancy (+), −0.32 eV for F on O (+), −0.17 eV for Au on O (+), −0.05 eV for Au on F (2+), 0.22 eV for Au on F (+, spin 1/2), 2.22 eV for interstitial F (+), 7.26 eV for O on Au (3+), 7.01 eV for F on Au (2+), 3.55 eV for O on Au (+) and 5.15 eV for F on Au (+, spin 1/2). Where a defect costs more at a greater charge, by these energies it never takes that charge with the Fermi level in the gap. For a lower form of F on Au (2+) there is only a rough estimate from PBEsol, by which it would pin the Fermi level later. Interstitial Au (+) has 6 F at 2.49 to 2.61 Å.", "n-type limit: not settled, since a calculation gave no energy for interstitial F (−), which might pin first. The structures that did settle put it at −0.53 eV or more, counted from the conduction-band bottom into the gap. Only with the Fermi level at that value would the F vacancy (−) cost nothing. This is in the same growth.", "In that growth, with the Fermi level at the conduction-band bottom, the formation energies, in the order in which the acceptors would pin it, are 0.53 eV for the F vacancy (−), 2.78 eV for the Au vacancy (3−), 2.41 eV for Au on O (2−, spin 1/2), 2.54 eV for the Au vacancy (2−, spin 1/2), 1.31 eV for Au on O (−), 1.51 eV for O on F (−), 4.05 eV for F on Au (2−), 4.08 eV for O on Au (2−, spin 1/2), 4.41 eV for interstitial O (2−), 3.05 eV for interstitial O (−, spin 1/2), 3.46 eV for O on Au (−) and 4.34 eV for F on Au (−, spin 1/2). Where a defect costs more at a greater charge, by these energies it never takes that charge with the Fermi level in the gap. For O on Au (3−) there is only a rough estimate from PBEsol, by which it would pin the Fermi level later. Around the F vacancy (−), its nearest Au (at first 1.92 Å away) moves about 0.2 Å inwards.", "The O vacancy (2+), the O vacancy (+), interstitial Au (2+), F on Au (4+), F on Au (3+), O on Au (2+), Au on F (4+), Au on F (3+), Au on O (3+) and Au on O (2+) are left out, since each doesn't hold that charge here, and takes electrons from the valence band or from distant atoms. F on Au (4−), F on Au (3−), O on Au (5−), O on Au (4−), Au on F (2−), Au on F (−) and Au on O (3−) are left out, since each doesn't hold that charge here, and gives electrons to the conduction band or to distant atoms. Whether a defect holds a charge was tested only in PBEsol or r²SCAN, so a state that is left out might be held with the Fermi level between r²SCAN's band edge and HSE06's. A hole or an electron in a wide orbital that is made of a band's own states is taken to move with that band's edge from r²SCAN to HSE06. The formation energies above include that change, which is 1.74 eV for F on Au (2+), 3.48 eV for O on Au (3+), 1.06 eV for interstitial O (2−), 0.53 eV for O on Au (2−, spin 1/2) and 1.06 eV for Au on O (2−, spin 1/2)."]}, "run_times": {"this_property": ["Our DFT code, r²SCAN single point (18 atoms, 32 k-points): 9 s on 4 vCPUs (AMD EPYC).", "Our DFT code, HSE06 single point with band energies (18 atoms, 32 k-points, bands at 2 k-points): 71 s on 16 vCPUs (AMD EPYC).", "Our DFT code, r²SCAN single point with band energies (18 atoms, 80 k-points, bands at 4 k-points): 12 s on 4 vCPUs (AMD EPYC).", "Our DFT code, r²SCAN DFPT Γ-point phonons, permittivity and Born charges with their ground state (18 atoms, 54 k-points, further k-points of its own for the field's response): 44 s on 16 vCPUs (AMD EPYC).", "pydefect, finite-size charge corrections, 96 runs: 2 to 4 s each on 4 vCPUs, summing to 3.9 min.", "Its runs, timed or not, include those on the perfect crystal, and any on an element, but not those behind its hull of competing phases."]}}